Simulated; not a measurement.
{"formula": "K3Zn2F7", "space_group": "I4/mmm", "property": "Bader charges", "method": {"name": "r²SCAN, with Bader's analysis of the density", "program": "our DFT code", "known_error": "In our tests on over 100 crystals, our DFT code's and VASP's mean charges of an element differed by 0.01 e in the median, and by about 0.3 e at most, in perchlorates, where our DFT code's match a calculation with all the electrons."}, "notes": ["A Bader charge is not an oxidation state: in a salt it's usually smaller, and in an alloy it also counts how the atoms share the space.", "Our own script averages the atoms' charges, and gives any maximum of the density on a bond between two like atoms of a non-metal or metalloid to those atoms.", "The remaining notes are on the crystal's structure and ground state.", "The gap of a halide in r²SCAN is typically 25 to 35% too narrow, by our tests."], "structure": {"cell": {"a": 4.05, "c": 21.085}, "sites": [["K", "2a", 0, 0, 0], ["K", "4e", 0, 0, 0.1844], ["Zn", "4e", 0, 0, 0.4035], ["F", "2b", 0, 0, 0.5], ["F", "4e", 0, 0, 0.3083], ["F", "8g", 0, 0.5, 0.0949]], "relaxed_in": "r²SCAN", "starting_structure": "a measured one from the Crystallography Open Database"}, "values": {"mean_charges_e": {"K": 0.89, "Zn": 1.51, "F": -0.81}, "mean_basin_volumes_Å3": {"K": 18.5, "Zn": 8.3, "F": 14.3}}, "ground_state": {"method": "r²SCAN", "program": "our DFT code", "energy_above_hull_meV_per_atom": 0, "magnetic_order": "none"}, "run_times": {"this_property": ["Our DFT code, r²SCAN single point with Bader charges (12 atoms, 243 k-points): 9 s on 4 vCPUs (AMD EPYC)."]}}